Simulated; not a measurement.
{"formula": "K3Sc3TiS8", "space_group": "R-3m", "property": "electric field gradients and quadrupole couplings", "method": {"name": "r²SCAN", "program": "dft", "known_error": "In our tests on 74 crystals, 83 quadrupole couplings of various elements lay typically 10% from the measured ones, and within 25% four times in five, though small ones can be far off."}, "notes": ["The gradients are for atoms at rest. Vzz is the tensor's principal value of largest size. A coupling is the size of eQVzz/h, for the isotope's tabulated quadrupole moment Q (Stone, IAEA, INDC(NDS)-0833, 2021). A site's number counts its element's sites in the structure's order.", "The remaining notes are on the crystal's structure and ground state.", "The gap in r²SCAN is typically 20 to 30% too narrow, by our tests."], "structure": {"cell": {"a": 7.452, "c": 22.243}, "sites": [["K", "9d", 0.5, 0, 0.5], ["Sc", "9e", 0.5, 0, 0], ["Ti", "3a", 0, 0, 0], ["S", "6c", 0, 0, 0.2693], ["S", "18h", 0.1597, 0.8403, 0.0619]], "relaxed_in": "r²SCAN", "starting_structure": "a calculated one from the Alexandria database"}, "values": {"sites": {"K": {"Vzz_1e21_V_per_m2": -2.85, "asymmetry": 0.36, "isotope": "39K", "quadrupole_coupling_size_MHz": 4.15, "highest_NQR_line_MHz": 2.12}, "Sc": {"Vzz_1e21_V_per_m2": 0.64, "asymmetry": 0.78, "Vzz_axis": "at 90° to its shortest bond (to S)", "isotope": "45Sc", "quadrupole_coupling_size_MHz": 3.38, "highest_NQR_line_MHz": 0.678}, "Ti": {"Vzz_1e21_V_per_m2": 0.144, "asymmetry": 0.0, "isotope": "49Ti", "quadrupole_coupling_size_MHz": 0.861, "highest_NQR_line_MHz": 0.185}, "S1": {"Vzz_1e21_V_per_m2": 0.33, "asymmetry": 0.0, "isotope": "33S", "quadrupole_coupling_size_MHz": 0.561, "highest_NQR_line_MHz": 0.28}, "S2": {"Vzz_1e21_V_per_m2": 2.63, "asymmetry": 0.02, "isotope": "33S", "quadrupole_coupling_size_MHz": 4.41, "highest_NQR_line_MHz": 2.21}}}, "ground_state": {"method": "r²SCAN", "program": "dft", "energy_above_hull_meV_per_atom": 4, "magnetic_order": "none"}, "run_times": {"this_property": ["r²SCAN single point with electric field gradients (15 atoms, 100 k-points): 15 s on 4 vCPUs (Intel Xeon)."]}}